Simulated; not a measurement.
{"step": "CH3CH(CH3)OH* → CH3CH(CH3)O* + H*", "covered_by": "F*, 12 in the cell, or 11.8 a nm²", "face": "Ru(0001)", "about": "Part of a network of reactions for the thermal atomic layer deposition of Ru on itself. The slab was cut from the crystal at rev-vdW-DF2's lattice (a = 2.711, c = 4.276 Å), and is 6.4 Å thick, with its lowest 50% of atoms held. In rev-vdW-DF2's tests of this slab with Cl, CO and an adatom, a finer k-mesh than the energies' moved an energy of adsorption by up to 0.01 eV (0.5%), a wider cell (where the site was the same) by 0.01 eV (0.6%), and more held layers by 0.07 eV (3.3%), where the percentages are of those energies' mean size.", "method": "Plane-wave PAW DFT in our DFT code. rev-vdW-DF2 made the structures and vibrations, from starts that learned potentials proposed, and r²SCAN+rVV10, optB88-vdW and RPBE are single points on those structures. optB88-vdW is close kin to rev-vdW-DF2, so their agreement shows little. RPBE has no dispersion, so it binds large fragments too weakly, to the slab and to each other. A star marks what is adsorbed. Energies are electronic, with no zero-point energy unless they say so. PET-MAD ran with D3 dispersion. The slab is Ru64, with its lowest 32 atoms held, in a cell of 1.02 nm² by 25 Å, with a dipole correction. Its k-mesh is 2×2 shifted for structures and 3×3 shifted for energies, which are extrapolated from a Gaussian smearing of 0.2 eV. Each energy had a search for lower electronic states. rev-vdW-DF2's also tested for a magnet, and the other methods have spin only where it found one. In a bond or a structure the slab's atoms are marked (s) and the layer's (l), and z is from the slab's highest atom under the layer alone. Atoms count as bonded within 1.22 times the sum of their covalent radii plus 0.1 Å, and hollows of different stacking aren't told apart. Wavenumbers are with the slab held still, so by the reduced mass the stretch of a bond to one of its atoms is too low, by up to about half where that atom is much the lighter. The layer is held still too, so the stretch of a heavy atom's bond to one of its light atoms can be several times too low. The layer's copies are spectators, and whatever the equation names is added to them. Every structure has that same count, which stay whole on the slab but are arranged anew, and its energy is taken against the layer alone, as its own search arranged it, which needn't be the lowest way. What is added can squeeze the spectators into the rest of a small cell, which can cost more than on a wide face at this coverage. Only a metal atom that is added, bare or in a complex, may bond to spectators, and not if one of its ligands is their like. Any other bond to one counts as another species, and so as another step. Whether such a layer would form, or last at a process's temperature, isn't tested here. Each reactant and product is at its lowest found, in a cell of its own with the whole layer.", "the_layer_alone_in_rev-vdW-DF2": {"copies_by_their_bonds": {"F to 3 Ru": 8, "F to 1 Ru": 4}}, "search": "The learned potential PET-MAD began 18 scans and 40 guesses with the bonds half made, tried tops in 64 further arrangements of the spectators, and refined the lowest. DFT tried 2 of its lowest paths, and a lower one may exist. Moves between sites, of the spectators too, are taken to be faster than the step.", "known_errors": ["Against 15 barriers of small molecules on Ru, Rh, Ir and NiAl, derived from measurements (three are those of functionals that match molecular beams, one of them RPBE), the mean absolute error was 0.41 eV (46% of the mean size) in rev-vdW-DF2, 0.50 (55%) in r²SCAN+rVV10, 0.35 (39%) in optB88-vdW and 0.16 (18%) in RPBE. On average rev-vdW-DF2 put the 7 from the gas 0.56 eV (77%) too low, the 5 splittings on the surface 0.29 eV (31%) too low and the 3 recombinations 0.28 eV (22%) too high. In rev-vdW-DF2, 29 differences between them of over 0.2 eV (0.87 on average) were 58% off, and 86% had the right sign. So rev-vdW-DF2 missed our pass mark (0.2 eV and 25%, with differences under 50% off and 85% right in sign). RPBE met it. Trends between faces are barely tested. No measured case had a halogen, a precursor or a large ligand, or was on Mo or a silicide.", "That check is of clean faces. Among spectators only two values were checked, water's binding among O on Ru and CO's barrier to burning among O on Rh (with 0.44 of a layer, against the measured 0.5), and the mean absolute error was 0.18 eV (20% of the mean size) in rev-vdW-DF2, 0.33 (37%) in r²SCAN+rVV10, 0.18 (21%) in optB88-vdW and 0.27 (30%) in RPBE. These are too few for a pass.", "A lower arrangement may exist. A fragment that is no step's reactant has seldom had such a start.", "Of 161 random states and tops on covered faces, a search twice as long from another seed found one lower by over 0.1 eV for 29 (18%), by 1.12 eV at most, and only a higher one for 25. It found one for 1 of the 2 that had none.", "In 14 random cases with no spin in the narrower cells, VASP's r²SCAN+rVV10 gave the saddles' heights over their two ends within 0.008 eV of this program's on average (1.0% of their mean size), and 0.04 eV at worst."], "outcome": "The top is a saddle that was converged on DFT's forces, with a negative curvature along its mode. DFT relaxations from its two sides gave the structures before and after it. Those could stop at 0.05 eV/Å, so either may be a shelf and no true minimum.", "top_above_the_reactants_eV": {"covered": {"rev-vdW-DF2": 2.11, "r²SCAN+rVV10": 2.24, "optB88-vdW": 2.18, "RPBE": 2.21, "range": "0.13 eV, 6% of their mean size (0.13 eV without RPBE)"}, "clean": {"rev-vdW-DF2": 0.7, "r²SCAN+rVV10": 0.75, "optB88-vdW": 0.75, "RPBE": 0.87}}, "top_above_the_free_molecule_eV": {"covered": {"rev-vdW-DF2": 0.55, "r²SCAN+rVV10": 0.57, "optB88-vdW": 0.5, "RPBE": 1.78, "range": "1.28 eV, 151% of their mean size (0.07 eV without RPBE)", "signs": "agree"}, "clean": {"rev-vdW-DF2": -0.22, "r²SCAN+rVV10": -0.36, "optB88-vdW": -0.22, "RPBE": 0.84}}, "rise_of_the_top_from_the_clean_face_eV": {"rev-vdW-DF2": 0.77, "r²SCAN+rVV10": 0.92, "optB88-vdW": 0.72, "RPBE": 0.94, "range": "0.22 eV, 26% of their mean size (0.20 eV without RPBE)", "signs": "agree"}, "rates": {"about": "By transition-state theory, at kT/h over the highest in free energy of the top and the two sides, with no tunnelling, diffusion or count of equivalent paths. Where two fragments meet, a constant is per site, and is to be multiplied by both coverages. The adsorbate's atoms vibrate harmonically on a rigid slab, with imaginary modes and those under 50 cm⁻¹ raised to that, which understates the entropy of what is loosely bound. They leave out the layer's own vibrations and the entropy of its arrangements. The products apart have no energy here, so no rise to them is counted.", "°C": [200, 300, 400], "forward": {"rev-vdW-DF2_zero_point_change_to_the_top_eV": -0.22, "rev-vdW-DF2_prefactor_over_the_top_at_300_°C_per_s": "1.2e+13", "log10_rate_constant_per_s": {"rev-vdW-DF2": [-7.2, -3.5, -1.0], "r²SCAN+rVV10": [-8.6, -4.7, -2.0], "optB88-vdW": [-7.9, -4.2, -1.5], "RPBE": [-8.2, -4.4, -1.7], "range": [1.4, 1.2, 1.0], "range_without_RPBE": [1.4, 1.2, 1.0]}}, "from_the_gas": {"about": "Of an ideal gas that is trapped at every collision, and then either leaves or takes this step, on 15 sites a nm². It assumes a free way to where the path begins, which may be a ready hole in the layer, so the real chance may be orders of magnitude lower.", "collisions_per_site_and_s_at_10_Pa": [10000.0, 9500.0, 8700.0], "log10_chance_per_collision_if_the_way_in_is_free": {"rev-vdW-DF2": [-9.2, -8.2, -7.6], "r²SCAN+rVV10": [-9.3, -8.4, -7.7], "optB88-vdW": [-8.6, -7.8, -7.2], "RPBE": [-22.3, -19.1, -16.8], "range": [13.7, 11.3, 9.6], "range_without_RPBE": [0.7, 0.6, 0.5]}}}, "in_rev-vdW-DF2": {"apart": {"CH3CH(CH3)OH*": "O to 1 Ru", "H*": "H to 3 Ru"}, "along_the_path": {"before": {"eV_against_the_top_on_the_structures_mesh": -2.05, "parting_O11–H12_Å": 1.0, "bonded": "O to 1 Ru"}, "top": {"eV_against_the_top_on_the_structures_mesh": 0.0, "parting_O11–H12_Å": 1.55, "bonded": "O to 1 Ru; H to 1 Ru"}, "after": {"eV_against_the_top_on_the_structures_mesh": -0.42, "parting_O11–H12_Å": 2.31, "bonded": "O to 1 Ru; H to 3 Ru"}}, "at_the_top": {"bonds_to_the_slab_Å": {"O11–Ru(s)": [1.95], "H12–Ru(s)": [1.78]}, "own_bonds_Å": {"C1–C5": 1.52, "C5–C7": 1.52, "C5–O11": 1.46}, "bader_charge_e": 0.01, "bader_charges_e": {"C1": 0.03, "C5": 0.42, "C7": 0.03, "O11": -0.85}, "work_function_eV": {"the_layer_alone": 7.5, "with_it": 6.8}, "wavenumbers_cm-1": "1218i 86 96 98 149 179 211 239 278 371 408 436 520 785 853 907 912 1044 1085 1127 1255 1287 1341 1358 1379 1414 1424 1430 1449 2951 2958 2964 3026 3035 3066 3068", "to_the_nearest_spectators_Å": ["H12–F(l) 2.09", "H12–F(l) 2.15", "H2–F(l) 2.40"], "structure_Å": "C1 0.00 0.00 3.86; H2 0.88 -0.01 3.21; H3 0.27 0.49 4.80; H4 -0.31 -1.03 4.07; C5 -1.16 0.78 3.25; H6 -0.86 1.82 3.03; C7 -2.40 0.75 4.13; H8 -2.74 -0.29 4.26; H9 -3.21 1.34 3.70; H10 -2.13 1.17 5.11; O11 -1.49 0.13 1.98; H12 -2.59 0.84 1.15; Ru(s) -1.39 0.16 0.03; F(l) -4.43 0.19 1.89; F(l) -2.88 2.84 1.89; F(l) 1.19 1.70 1.56"}}, "run_times": ["a search for a fragment's layers with the learned potential PET-MAD (88 atoms): 1,569 s on 16 vCPUs (AMD EPYC).", "anneals by molecular dynamics, and relaxations with a learned potential, and not DFT (76 atoms): 120 s on one shared H100.", "relaxations with a learned potential, and not DFT (76 atoms): 2 s on one shared H100.", "rev-vdW-DF2 relaxation of a slab in our DFT code, 4 runs (76 atoms): 44 to 110 s each on 16 vCPUs (AMD EPYC).", "rev-vdW-DF2 single point on a slab in our DFT code, with a search for lower electronic states, 4 runs (76 to 88 atoms): 115 to 541 s each on 16 vCPUs (AMD EPYC, Intel Xeon).", "a search for a fragment's poses with the learned potential PET-MAD (76 atoms): 499 s on 16 vCPUs (AMD EPYC).", "a search for a step's saddles with the learned potential PET-MAD, 2 runs (76 to 88 atoms): 383 to 1,583 s each on 16 vCPUs (AMD EPYC).", "a search for a fragment's poses among spectators with the learned potential PET-MAD (88 atoms): 332 s on 16 vCPUs (Intel Xeon).", "rev-vdW-DF2 search for a saddle and its ends in our DFT code, with the learned potential PET-MAD choosing the steps (88 atoms): 2,881 s on 16 vCPUs (Intel Xeon).", "r²SCAN+rVV10 single point on a slab in our DFT code, with a search for lower electronic states, 2 runs (76 to 88 atoms): 130 to 219 s each on 16 vCPUs (AMD EPYC).", "optB88-vdW single point on a slab in our DFT code, with a search for lower electronic states, 2 runs (76 to 88 atoms): 74 to 162 s each on 16 vCPUs (AMD EPYC, Intel Xeon).", "RPBE single point on a slab in our DFT code, with a search for lower electronic states, 2 runs (76 to 88 atoms): 51 to 64 s each on 16 vCPUs (AMD EPYC, Intel Xeon).", "rev-vdW-DF2 force constants of an adsorbate by finite differences in our DFT code, 2 runs (88 atoms): 853 to 940 s each on 16 vCPUs (Intel Xeon)."]}